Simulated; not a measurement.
{"formula": "LaMgAgSn2", "space_group": "I-4m2", "property": "optical response and colour of a metal", "method": {"name": "r²SCAN", "program": "dft", "known_error": "In our tests on 21 metals, its reflectance near 633 nm missed the measured one by 4 percentage points in the median, but by 19 to 28 in copper, TiN and AuAl₂, and in an earlier test by 38 in VN."}, "notes": ["The spectrum is that of independent particles, without local fields or spin–orbit coupling. The free electrons' damping isn't calculated, but taken as 0.1 eV. The transitions between bands are smeared by 0.1 eV, and their lifetimes, which would smooth peaks and dips, are left out.", "A reflectance is a flat surface's at normal incidence, and the colour is that of its mirror reflection in daylight. They and ε are means over polarisations. The film is free-standing and has that mean ε, and the sunlight is AM1.5G. The sphere is far smaller than the wavelength, and a value for a range is a mean over photon energy.", "r²SCAN puts the filled d bands of Ag too high, so any transitions from them begin too low, in a true metal by some tenths of an eV. r²SCAN misplaces the f levels of La, so the transitions from or to them are unreliable.", "The lowest plasmon is taken as the first energy at which ε₁ rises through zero with an ε₂ under 2, or under 5 if that zero is sharp. The strongest peak of energy loss can lie far higher. Over 8 eV ε₁ often grazes zero, so the plasmon can be many eV wide, and another zero could have counted. Its energy hasn't been tested against measurement."], "structure": {"cell": {"a": 4.544, "c": 12.374}, "sites": [["La", "2a", 0, 0, 0], ["Mg", "2c", 0, 0.5, 0.25], ["Ag", "2d", 0, 0.5, 0.75], ["Sn", "4e", 0, 0, 0.3863]], "relaxed_in": "r²SCAN", "starting_structure": "a calculated one from the Alexandria database"}, "values": {"unscreened_plasma_energy_of_free_electrons_eV": 3.59, "least_unscreened_plasma_energy_over_polarisations_eV": 3.08, "polarisation_of_plasmon_and_onset": "along c", "lowest_plasmon_eV": 12.31, "interband_onset_eV": null, "reflectance_percent": {"450 nm": 51, "550 nm": 52, "633 nm": 50, "650 nm": 50}, "permittivity_at_633_nm": {"ε1": 5.1, "ε2": 19}, "interband_ε2": {"0.5 eV": 44, "0.75 eV": 23, "1 eV": 17, "1.25 eV": 18, "1.5 eV": 16, "2 eV": 19, "3 eV": 14, "5 eV": 7.3}, "colour_CIELAB": {"L*": 77, "a*": -1, "b*": 1, "C*": 1}, "sunlight_absorbed_by_an_opaque_piece_percent": 47, "daylight_through_a_10_nm_film_percent": 24, "width_of_hyperbolic_range_eV": 0.0, "absorption_of_a_small_sphere_in_water_um2_per_um3": {"400 to 700 nm": 14, "700 to 1350 nm": 6.7}, "mean_interband_ε2_from_800_to_2500_nm": 21}, "ground_state": {"method": "r²SCAN", "program": "dft", "energy_above_hull_meV_per_atom": 41, "magnetic_order": "none"}, "notes_on_the_results": {"notes": ["The free electrons' plasma energy is 3.59 eV (3.1 across c and 4.4 along c). The plasmon is given for light polarised along c, where the crystal conducts best. That polarisation's ε₁ first rises through zero at 1.59 eV, but with an ε₂ of 20 that is too damped to count as a plasmon. The lowest zero that is sharp, or has little loss, is the plasmon at 12.31 eV.", "For light polarised along c, the ε₂ of the transitions between bands is already over 1 at 0.3 eV, the lowest energy that is looked at, so no onset is given. A clear window, in which it stays under 1 just above the plasmon, is looked for only where the plasmon lies under 5 eV.", "At 633 nm, depending on the polarisation, it reflects 48% across c and 54% along c, a contrast of 6 points.", "The absorption of a small sphere of it in water has no strong, clear peak between 0.5 and 5 eV, but rises to 70 μm² per μm³ by 5 eV. The sphere's plasmon needs ε₁ near −3.5 and a small ε₂.", "From 2.07 eV to 3.01 eV, ε₁ is negative for one polarisation and positive for another, and that is the widest of several such stretches. But to count as hyperbolic it has to be larger in size than ε₂ in both, and no such range is 0.05 eV wide. Within that stretch it comes nearest at 2.60 eV, where ε is 2.5 + 16i across c and −3.9 + 16i along c."]}, "run_times": {"this_property": ["r²SCAN single point with independent-particle optics (5 atoms, 512 k-points, 83 bands, k·p interpolation between the k-points): 61 s on 4 vCPUs (AMD EPYC)."]}}